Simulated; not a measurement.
{"series": "on β-Si₃N₄(0001) with 6.0 NH₂ and 6.0 NH per nm²: SiH₂L₂ binds at N–H and loses L as HL", "what_changes": "the ligand L", "about": "These values are gathered from the members' own records, and the series may have further members that aren't given here. A pair of members is compared in the methods that have both. The methods disagree on it if two put it in opposite orders, each by more than any stated margin, and it's otherwise too close to tell if one is within that margin. Signs are counted likewise. A percentage is null where the mean size is within the margin. Agreement between methods doesn't show that they're right.", "quantities": [{"quantity": "the largest rise on the whole way from the reactants to the products, any desorption included, in eV", "methods_and_checks": ["Plane-wave PAW DFT on slabs in VASP 6.6.1, with no zero-point terms. A learned potential proposed the structures, r²SCAN+rVV10 converged them, and any other method is a single point on those. This sort of step missed our check against measurements. Against 4 measured apparent activation energies, of silanes with silica's OH and of water with Al–CH₃, with zero-point terms added, r²SCAN+rVV10 was off by 0.27 eV on average (31% of their mean size), and too low in 2. On the same structures the error was 0.26 eV (30%) in HSE06-D3(BJ), 0.28 eV (33%) in rev-vdW-DF2, 0.48 eV (56%) in RPBE. Of 5 differences over 0.3 eV between those cases, r²SCAN+rVV10 had the right sign in 3, and was off by 0.45 eV (55%) on average. One reference was measured in supercritical CO₂, and one is our slope through two measured rates. No barrier of a metal precursor, or on a nitride, was checked. As a rough test of energies, one molecule's ligand exchanges in r²SCAN+rVV10 released this share of a whole cycle's measured heat, which includes the film's condensation: 72% for Al₂O₃. These checks, and any counts of repeated searches, are from calculations in our DFT code, another code. On our DFT code's structures for 81 cases, VASP's barriers and energies differed from that code's by a mean 0.016 eV in r²SCAN+rVV10 (1.4% of their mean size), by 0.009 eV or less in HSE06-D3(BJ) and RPBE (under 1%), and by 0.031 eV in rev-vdW-DF2 (3%). In the 38 quickest of 64 cases that were repeated whole, r²SCAN+rVV10's values differed by a median 0.013 eV (1%). But three of those searches ended with another path or site, and had values up to fourfold, or 1.5 eV, apart. RPBE has no dispersion term, so can put a state that dispersion binds, as it does a large adsorbed molecule, far too high. The methods' agreement is therefore also counted without it. A value “on a cluster” is a hybrid's on the slab, corrected to the named method on a cluster that is cut from it, and so isn't independent of that hybrid's."], "members": [{"member": "NMe₂", "note": "Its own record lists a doubt.", "r²SCAN+rVV10": 1.15, "CCSD(T) on a cluster": 1.28, "HSE06-D3(BJ)": 1.13, "rev-vdW-DF2": 1.08, "RPBE": 1.85, "ωB97M-V on a cluster": 1.32}, {"member": "SiH₃", "note": "Its own record lists a doubt. One of its bonds parts where no saddle was located, so its value may be too low.", "r²SCAN+rVV10": 1.21, "CCSD(T) on a cluster": 1.3, "HSE06-D3(BJ)": 1.14, "rev-vdW-DF2": 1.15, "RPBE": 1.93, "ωB97M-V on a cluster": 1.23}], "agreement": {"margin": 0.03, "all methods but CCSD(T) on a cluster and RPBE and ωB97M-V on a cluster": {"on_each_member's_sign": {"agree": 2, "disagree": 0}, "on_each_pair's_order": {"agree": 0, "disagree": 0, "too_close_to_tell": 1}}, "all methods": {"on_each_member's_sign": {"agree": 2, "disagree": 0}, "on_each_pair's_order": {"agree": 0, "disagree": 1}}, "HSE06-D3(BJ) against r²SCAN+rVV10": {"on_each_member's_sign": {"agree": 2, "disagree": 0}, "on_each_pair's_order": {"agree": 0, "disagree": 0, "too_close_to_tell": 1}, "mean_difference": -0.045, "mean_absolute_difference_as_percent_of_the_mean_size": 3.8, "mean_absolute_difference_in_changes_between_members_as_percent_of_their_mean_size": 83.3}, "rev-vdW-DF2 against r²SCAN+rVV10": {"on_each_member's_sign": {"agree": 2, "disagree": 0}, "on_each_pair's_order": {"agree": 1, "disagree": 0}, "mean_difference": -0.065, "mean_absolute_difference_as_percent_of_the_mean_size": 5.5, "mean_absolute_difference_in_changes_between_members_as_percent_of_their_mean_size": 16.7}, "CCSD(T) on a cluster against r²SCAN+rVV10": {"on_each_member's_sign": {"agree": 2, "disagree": 0}, "on_each_pair's_order": {"agree": 0, "disagree": 0, "too_close_to_tell": 1}, "mean_difference": 0.11, "mean_absolute_difference_as_percent_of_the_mean_size": 9.3, "mean_absolute_difference_in_changes_between_members_as_percent_of_their_mean_size": 66.7}, "RPBE against r²SCAN+rVV10": {"on_each_member's_sign": {"agree": 2, "disagree": 0}, "on_each_pair's_order": {"agree": 1, "disagree": 0}, "mean_difference": 0.71, "mean_absolute_difference_as_percent_of_the_mean_size": 60.2, "mean_absolute_difference_in_changes_between_members_as_percent_of_their_mean_size": 33.3}, "ωB97M-V on a cluster against r²SCAN+rVV10": {"on_each_member's_sign": {"agree": 2, "disagree": 0}, "on_each_pair's_order": {"agree": 0, "disagree": 1}, "mean_difference": 0.095, "mean_absolute_difference_as_percent_of_the_mean_size": 8.1, "mean_absolute_difference_in_changes_between_members_as_percent_of_their_mean_size": 250.0}}}, {"quantity": "the adsorption energy, in eV", "methods_and_checks": ["Plane-wave PAW DFT on slabs in VASP 6.6.1, with no zero-point terms. A learned potential proposed the structures, r²SCAN+rVV10 converged them, and any other method is a single point on those. This sort of step missed our check against measurements. Against 4 measured apparent activation energies, of silanes with silica's OH and of water with Al–CH₃, with zero-point terms added, r²SCAN+rVV10 was off by 0.27 eV on average (31% of their mean size), and too low in 2. On the same structures the error was 0.26 eV (30%) in HSE06-D3(BJ), 0.28 eV (33%) in rev-vdW-DF2, 0.48 eV (56%) in RPBE. Of 5 differences over 0.3 eV between those cases, r²SCAN+rVV10 had the right sign in 3, and was off by 0.45 eV (55%) on average. One reference was measured in supercritical CO₂, and one is our slope through two measured rates. No barrier of a metal precursor, or on a nitride, was checked. As a rough test of energies, one molecule's ligand exchanges in r²SCAN+rVV10 released this share of a whole cycle's measured heat, which includes the film's condensation: 72% for Al₂O₃. These checks, and any counts of repeated searches, are from calculations in our DFT code, another code. On our DFT code's structures for 81 cases, VASP's barriers and energies differed from that code's by a mean 0.016 eV in r²SCAN+rVV10 (1.4% of their mean size), by 0.009 eV or less in HSE06-D3(BJ) and RPBE (under 1%), and by 0.031 eV in rev-vdW-DF2 (3%). In the 38 quickest of 64 cases that were repeated whole, r²SCAN+rVV10's values differed by a median 0.013 eV (1%). But three of those searches ended with another path or site, and had values up to fourfold, or 1.5 eV, apart. RPBE has no dispersion term, so can put a state that dispersion binds, as it does a large adsorbed molecule, far too high. The methods' agreement is therefore also counted without it. A value “on a cluster” is a hybrid's on the slab, corrected to the named method on a cluster that is cut from it, and so isn't independent of that hybrid's."], "members": [{"member": "NMe₂", "note": "Its own record lists a doubt.", "r²SCAN+rVV10": -0.56, "CCSD(T) on a cluster": -0.58, "HSE06-D3(BJ)": -0.59, "rev-vdW-DF2": -0.48, "RPBE": 0.46, "ωB97M-V on a cluster": -0.59}, {"member": "SiH₃", "note": "Its own record lists a doubt.", "r²SCAN+rVV10": -0.47, "CCSD(T) on a cluster": -0.58, "HSE06-D3(BJ)": -0.6, "rev-vdW-DF2": -0.42, "RPBE": 0.44, "ωB97M-V on a cluster": -0.58}], "agreement": {"margin": 0.03, "all methods but CCSD(T) on a cluster and RPBE and ωB97M-V on a cluster": {"on_each_member's_sign": {"agree": 2, "disagree": 0}, "on_each_pair's_order": {"agree": 0, "disagree": 0, "too_close_to_tell": 1}}, "all methods": {"on_each_member's_sign": {"agree": 0, "disagree": 2}, "on_each_pair's_order": {"agree": 0, "disagree": 0, "too_close_to_tell": 1}}, "HSE06-D3(BJ) against r²SCAN+rVV10": {"on_each_member's_sign": {"agree": 2, "disagree": 0}, "on_each_pair's_order": {"agree": 0, "disagree": 0, "too_close_to_tell": 1}, "mean_difference": -0.08, "mean_absolute_difference_as_percent_of_the_mean_size": 15.5, "mean_absolute_difference_in_changes_between_members_as_percent_of_their_mean_size": 111.1}, "rev-vdW-DF2 against r²SCAN+rVV10": {"on_each_member's_sign": {"agree": 2, "disagree": 0}, "on_each_pair's_order": {"agree": 1, "disagree": 0}, "mean_difference": 0.065, "mean_absolute_difference_as_percent_of_the_mean_size": 12.6, "mean_absolute_difference_in_changes_between_members_as_percent_of_their_mean_size": 33.3}, "CCSD(T) on a cluster against r²SCAN+rVV10": {"on_each_member's_sign": {"agree": 2, "disagree": 0}, "on_each_pair's_order": {"agree": 0, "disagree": 0, "too_close_to_tell": 1}, "mean_difference": -0.065, "mean_absolute_difference_as_percent_of_the_mean_size": 12.6, "mean_absolute_difference_in_changes_between_members_as_percent_of_their_mean_size": 100.0}, "RPBE against r²SCAN+rVV10": {"on_each_member's_sign": {"agree": 0, "disagree": 2}, "on_each_pair's_order": {"agree": 0, "disagree": 0, "too_close_to_tell": 1}, "mean_difference": 0.965, "mean_absolute_difference_as_percent_of_the_mean_size": 187.4, "mean_absolute_difference_in_changes_between_members_as_percent_of_their_mean_size": 122.2}, "ωB97M-V on a cluster against r²SCAN+rVV10": {"on_each_member's_sign": {"agree": 2, "disagree": 0}, "on_each_pair's_order": {"agree": 0, "disagree": 0, "too_close_to_tell": 1}, "mean_difference": -0.07, "mean_absolute_difference_as_percent_of_the_mean_size": 13.6, "mean_absolute_difference_in_changes_between_members_as_percent_of_their_mean_size": 88.9}}}, {"quantity": "the reaction energy, in eV", "methods_and_checks": ["Plane-wave PAW DFT on slabs in VASP 6.6.1, with no zero-point terms. A learned potential proposed the structures, r²SCAN+rVV10 converged them, and any other method is a single point on those. This sort of step missed our check against measurements. Against 4 measured apparent activation energies, of silanes with silica's OH and of water with Al–CH₃, with zero-point terms added, r²SCAN+rVV10 was off by 0.27 eV on average (31% of their mean size), and too low in 2. On the same structures the error was 0.26 eV (30%) in HSE06-D3(BJ), 0.28 eV (33%) in rev-vdW-DF2, 0.48 eV (56%) in RPBE. Of 5 differences over 0.3 eV between those cases, r²SCAN+rVV10 had the right sign in 3, and was off by 0.45 eV (55%) on average. One reference was measured in supercritical CO₂, and one is our slope through two measured rates. No barrier of a metal precursor, or on a nitride, was checked. As a rough test of energies, one molecule's ligand exchanges in r²SCAN+rVV10 released this share of a whole cycle's measured heat, which includes the film's condensation: 72% for Al₂O₃. These checks, and any counts of repeated searches, are from calculations in our DFT code, another code. On our DFT code's structures for 81 cases, VASP's barriers and energies differed from that code's by a mean 0.016 eV in r²SCAN+rVV10 (1.4% of their mean size), by 0.009 eV or less in HSE06-D3(BJ) and RPBE (under 1%), and by 0.031 eV in rev-vdW-DF2 (3%). In the 38 quickest of 64 cases that were repeated whole, r²SCAN+rVV10's values differed by a median 0.013 eV (1%). But three of those searches ended with another path or site, and had values up to fourfold, or 1.5 eV, apart. RPBE has no dispersion term, so can put a state that dispersion binds, as it does a large adsorbed molecule, far too high. The methods' agreement is therefore also counted without it. A value “on a cluster” is a hybrid's on the slab, corrected to the named method on a cluster that is cut from it, and so isn't independent of that hybrid's."], "members": [{"member": "NMe₂", "note": "Its own record lists a doubt.", "r²SCAN+rVV10": -0.43, "HSE06-D3(BJ)": -0.52, "rev-vdW-DF2": -0.38, "RPBE": 0.06}, {"member": "SiH₃", "note": "Its own record lists a doubt.", "r²SCAN+rVV10": -0.7, "HSE06-D3(BJ)": -0.75, "rev-vdW-DF2": -0.68, "RPBE": -0.2}], "agreement": {"margin": 0.03, "all methods but RPBE": {"on_each_member's_sign": {"agree": 2, "disagree": 0}, "on_each_pair's_order": {"agree": 1, "disagree": 0}}, "all methods": {"on_each_member's_sign": {"agree": 1, "disagree": 1}, "on_each_pair's_order": {"agree": 1, "disagree": 0}}, "HSE06-D3(BJ) against r²SCAN+rVV10": {"on_each_member's_sign": {"agree": 2, "disagree": 0}, "on_each_pair's_order": {"agree": 1, "disagree": 0}, "mean_difference": -0.07, "mean_absolute_difference_as_percent_of_the_mean_size": 12.4, "mean_absolute_difference_in_changes_between_members_as_percent_of_their_mean_size": 14.8}, "rev-vdW-DF2 against r²SCAN+rVV10": {"on_each_member's_sign": {"agree": 2, "disagree": 0}, "on_each_pair's_order": {"agree": 1, "disagree": 0}, "mean_difference": 0.035, "mean_absolute_difference_as_percent_of_the_mean_size": 6.2, "mean_absolute_difference_in_changes_between_members_as_percent_of_their_mean_size": 11.1}, "RPBE against r²SCAN+rVV10": {"on_each_member's_sign": {"agree": 1, "disagree": 1}, "on_each_pair's_order": {"agree": 1, "disagree": 0}, "mean_difference": 0.495, "mean_absolute_difference_as_percent_of_the_mean_size": 87.6, "mean_absolute_difference_in_changes_between_members_as_percent_of_their_mean_size": 3.7}}}]}